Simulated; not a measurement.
{"formula": "HfNb2Ga4", "space_group": "I4/mmm", "property": "electric field gradients and quadrupole couplings", "method": {"name": "r²SCAN", "program": "dft", "known_error": "In our tests on 74 crystals, 83 quadrupole couplings of various elements lay typically 10% from the measured ones, and within 25% four times in five, though small ones can be far off."}, "notes": ["The gradients are for atoms at rest. Vzz is the tensor's principal value of largest size. A coupling is the size of eQVzz/h, for the isotope's tabulated quadrupole moment Q (Stone, IAEA, INDC(NDS)-0833, 2021).", "Spin–orbit coupling is left out, which can move the gradients at and beside Hf. In our tests it moved some heavy elements' by next to nothing, and Bi's in Bi₂Se₃ by over half."], "caution": "Some of these results are doubtful; see the notes after them.", "structure": {"cell": {"a": 6.547, "c": 5.523}, "sites": [["Hf", "2a", 0, 0, 0], ["Nb", "4d", 0, 0.5, 0.25], ["Ga", "8h", 0.3039, 0.3039, 0]], "relaxed_in": "r²SCAN", "starting_structure": "a calculated one from the Alexandria database"}, "values": {"sites": {"Hf": {"Vzz_1e21_V_per_m2": 20.4, "asymmetry": 0.0, "isotope": "177Hf", "quadrupole_coupling_size_MHz": 1663, "highest_NQR_line_MHz": 356}, "Nb": {"Vzz_1e21_V_per_m2": -9.26, "asymmetry": 0.0, "isotope": "93Nb", "quadrupole_coupling_size_MHz": 71.7, "highest_NQR_line_MHz": 11.9}, "Ga": {"Vzz_1e21_V_per_m2": -8.43, "asymmetry": 0.28, "Vzz_axis": "at right angles to c", "isotope": "69Ga", "quadrupole_coupling_size_MHz": 34.9, "highest_NQR_line_MHz": 17.7}}}, "ground_state": {"method": "r²SCAN", "program": "dft", "energy_above_hull_meV_per_atom": 21, "magnetic_order": "none"}, "notes_on_the_results": {"notes": ["By Löwdin's projections, Ga's p orbital along the axis of Vzz holds 0.85 electrons, and the two across it 0.74 each on average. These counts move charge from anions to cations, so they compare only between sites with like neighbours, and to about 0.03 electron. In our tests an imbalance of under 0.2 electron followed the gradient poorly.", "At Hf and Nb, a coarser mesh of k-points may change the gradient by up to a quarter, or by 0.04 × 10²¹ V/m² where it is small."]}, "run_times": {"this_property": ["r²SCAN single point with electric field gradients (7 atoms, 15×15×15 k-mesh): 13 s on 16 vCPUs (AMD EPYC).", "r²SCAN single point with electric field gradients (7 atoms, 12×12×12 k-mesh): 27 s on 4 vCPUs (AMD EPYC).", "r²SCAN single point (7 atoms, 9×9×9 k-mesh): 17 s on 4 vCPUs (AMD EPYC).", "Together these used 6.4 vCPU-minutes."]}}